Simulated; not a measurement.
{"material": "amorphous Ta₆₄Hf₂₇Si₉ oxide", "family": "optical oxide films and glasses", "design": {"base": "Ta", "second": "Hf", "second_percent": 27, "third": "Si", "third_percent": 9, "fourth": null, "fourth_percent": 0}, "nominal_atomic_percent": {"Hf": 8.13, "O": 69.88, "Si": 2.71, "Ta": 19.28}, "method": "One cell of this glass, which learned potentials quenched from the melt and DFT then relaxed. One cell's values scatter about the glass's. Springs kept the hot anions from pairing. So fast a quench leaves more disorder than a real glass has, and the composition may really crystallise or unmix. VASP then calculated the cells in r²SCAN+rVV10 at one k-point, without spin. A cell counts as relaxed if no force is over 0.15 eV/Å. A learned potential proposes how the ions follow a strain or a field, and directions in which it slides are pinned. That can leave one cell's modulus a fifth too high. The moduli are Voigt's averages, an upper bound. Neighbours are counted within 1.32 times the cation's usual distance to its three nearest anions, and their means are over the cations. The mean bond length averages each kind of bond's median. The formation energy is from the elements' crystals and molecules, whose runs had their own cutoff and k-meshes, with no correction. The electrons' responses are plain r²SCAN's. The spectrum is of independent electrons on a finer mesh, with the empty bands raised by HSE06's shift. Tauc's line is fitted where α is 30,000 to 200,000 per cm, and no gap is given where it ends well below the cells' lowest transitions. The index is at 633 nm, from ε∞ in a finite field, with that spectrum's dispersion.", "check_against_measurements": {"summary": "Against measurements on dense films and bulk glasses of oxides and oxynitrides, this method's mean error, and its root-mean-square error in a change, were: density 1% low and 5% (45 cases); Young's modulus 18% low and 21% (29 cases); index 1% high and 3% (34 cases); dielectric constant κ 3% low and 37% (76 cases); Tauc gap 13% low and 23% (31 cases, and 1 with no value). Over amorphous materials of all sorts, they were 1% high and 2% for 50 bond lengths, and 1% high and 13% for 53 coordination numbers. No formation energy or thermal conductivity was compared.", "properties": {"density": {"bar": "met", "least_change_taken_as_resolved": "12%"}, "Young's modulus": {"bar": "missed, with an error in a change of 21% (23% among films), against a bar of 11% and 64% for predicting no change", "least_change_taken_as_resolved": "26%"}, "refractive index": {"bar": "missed, with an error in a change of 4.1% among films, against a bar of 3.5% and 19% for predicting no change", "least_change_taken_as_resolved": "7%"}, "dielectric constant κ": {"bar": "missed, with an error in a change of 37% (45% among films), against a bar of 15% and 90% for predicting no change", "least_change_taken_as_resolved": "57%"}, "Tauc gap": {"bar": "missed, with an error in a change of 23%, against a bar of 9% and 39% for predicting no change", "least_change_taken_as_resolved": "26%"}, "mean bond length": {"bar": "missed, with an error in a change of 2.7% among films, against a bar of 2% and 22% for predicting no change", "least_change_taken_as_resolved": "4%"}, "mean coordination number": {"bar": "missed, with an error in a change of 13% (15% among films), against a bar of 10% and 69% for predicting no change", "least_change_taken_as_resolved": "17%"}}}, "atoms_in_the_cell": {"Hf": 8, "O": 72, "Si": 3, "Ta": 20}, "density_g_per_cm3": 7.646, "youngs_modulus_gpa": 122.47, "mean_coordination": 5.774, "mean_bond_length_angstrom": 1.986, "formation_energy_ev_per_atom": -3.187, "bulk_modulus_gpa": 89.751, "shear_modulus_gpa": 48.119, "failures": [], "structure_from_the_learned_potential": {"cubic_cell_side_angstrom": 11.128, "positions_angstrom": {"Hf": [[7.246, 0.101, 10.334], [5.385, 5.501, 1.739], [6.925, 8.741, 3.273], [9.385, 10.783, 2.012], [5.152, 8.78, 0.536], [6.439, 6.938, 6.796], [6.201, 10.325, 6.501], [9.964, 2.079, 7.972]], "O": [[7.221, 7.018, 4.625], [0.323, 6.516, 6.987], [2.468, 8.641, 6.124], [1.369, 4.263, 10.614], [3.033, 8.365, 8.63], [1.141, 2.279, 4.973], [2.566, 3.651, 6.794], [7.811, 3.346, 0.093], [0.311, 9.316, 7.445], [6.125, 7.334, 8.698], [9.179, 8.755, 8.991], [9.731, 3.899, 3.487], [3.953, 1.875, 7.78], [4.98, 5.545, 6.729], [10.176, 0.594, 3.722], [4.481, 2.966, 5.505], [10.138, 4.537, 0.866], [8.879, 3.812, 8.357], [3.848, 0.617, 1.937], [9.677, 5.243, 5.481], [4.151, 5.209, 3.321], [8.0, 6.799, 10.612], [4.163, 10.457, 7.376], [6.155, 3.193, 7.723], [3.566, 1.977, 10.726], [6.897, 0.901, 1.044], [0.327, 1.548, 9.216], [6.916, 9.174, 10.637], [1.621, 0.576, 7.021], [3.254, 8.701, 0.077], [2.975, 9.284, 3.195], [9.622, 1.66, 1.406], [9.434, 6.787, 3.147], [5.596, 9.868, 2.151], [0.786, 7.622, 4.148], [0.931, 9.488, 9.968], [10.356, 7.469, 0.509], [3.835, 4.362, 9.246], [7.416, 4.866, 2.414], [8.361, 1.537, 9.182], [6.503, 1.098, 5.408], [3.408, 5.508, 0.932], [9.598, 2.167, 5.872], [7.881, 2.209, 3.515], [2.689, 11.092, 9.339], [1.186, 4.757, 4.195], [8.288, 6.253, 7.359], [8.308, 10.909, 6.285], [7.045, 4.294, 5.003], [3.489, 0.604, 4.833], [6.255, 10.996, 8.462], [9.942, 8.58, 5.666], [5.057, 10.863, 10.808], [5.901, 1.862, 9.998], [4.996, 8.358, 6.601], [1.034, 6.228, 1.808], [5.384, 2.375, 2.847], [5.047, 3.637, 0.75], [1.513, 6.956, 10.267], [7.481, 8.791, 6.847], [10.874, 9.468, 2.247], [10.08, 0.037, 7.907], [6.554, 4.931, 9.588], [8.316, 8.824, 1.705], [11.008, 3.796, 7.01], [5.639, 9.764, 4.589], [2.35, 3.386, 1.848], [5.454, 6.717, 11.107], [10.362, 5.755, 9.359], [8.042, 10.482, 3.548], [5.751, 7.434, 2.253], [9.09, 10.494, 11.048]], "Si": [[3.616, 8.906, 7.229], [6.558, 6.478, 9.948], [2.174, 8.414, 10.045]], "Ta": [[7.21, 3.194, 9.306], [4.419, 0.568, 9.073], [0.666, 8.032, 6.017], [3.21, 3.846, 10.944], [8.656, 0.92, 4.68], [2.65, 1.812, 6.038], [9.886, 5.377, 7.558], [4.139, 10.544, 3.421], [9.331, 9.494, 7.228], [8.27, 5.477, 4.09], [4.34, 3.95, 7.415], [8.82, 8.489, 10.894], [5.125, 1.621, 0.977], [10.951, 7.631, 2.517], [8.898, 3.325, 1.606], [0.217, 5.724, 10.945], [6.068, 2.7, 4.513], [10.954, 3.667, 4.989], [0.89, 10.954, 8.669], [2.388, 4.975, 2.67]]}}, "structure_relaxed_by_dft": {"cubic_cell_side_angstrom": 11.092, "positions_angstrom": {"Hf": [[7.239, 0.11, 10.298], [5.388, 5.49, 1.717], [6.925, 8.721, 3.273], [9.394, 10.759, 2.014], [5.142, 8.757, 0.539], [6.421, 6.925, 6.741], [6.173, 10.312, 6.474], [9.948, 2.079, 7.965]], "O": [[7.206, 7.001, 4.617], [0.335, 6.491, 6.988], [2.464, 8.657, 6.069], [1.344, 4.209, 10.585], [3.012, 8.344, 8.585], [1.13, 2.231, 4.958], [2.53, 3.649, 6.748], [7.782, 3.348, 0.056], [0.305, 9.268, 7.447], [6.131, 7.355, 8.647], [9.13, 8.748, 8.955], [9.69, 3.899, 3.477], [3.905, 1.888, 7.784], [4.929, 5.562, 6.707], [10.149, 0.618, 3.72], [4.437, 2.936, 5.494], [10.089, 4.532, 0.876], [8.833, 3.803, 8.303], [3.802, 0.579, 1.922], [9.648, 5.214, 5.475], [4.195, 5.166, 3.318], [7.971, 6.777, 10.585], [4.139, 10.459, 7.338], [6.109, 3.177, 7.657], [3.557, 1.957, 10.684], [6.884, 0.917, 1.042], [0.284, 1.517, 9.268], [6.906, 9.153, 10.625], [1.591, 0.592, 7.05], [3.248, 8.669, 0.075], [3.0, 9.153, 3.134], [9.59, 1.663, 1.401], [9.404, 6.78, 3.143], [5.614, 9.853, 2.146], [0.822, 7.527, 4.138], [0.906, 9.425, 9.974], [10.338, 7.432, 0.521], [3.805, 4.356, 9.222], [7.387, 4.842, 2.4], [8.327, 1.526, 9.131], [6.466, 1.111, 5.386], [3.404, 5.499, 0.938], [9.561, 2.169, 5.858], [7.831, 2.231, 3.492], [2.673, 11.015, 9.32], [1.189, 4.712, 4.181], [8.271, 6.265, 7.336], [8.257, 10.893, 6.261], [7.006, 4.313, 5.01], [3.464, 0.548, 4.83], [6.232, 10.941, 8.447], [9.935, 8.582, 5.608], [5.049, 10.828, 10.786], [5.879, 1.855, 9.962], [4.986, 8.354, 6.583], [1.044, 6.184, 1.796], [5.328, 2.346, 2.84], [5.044, 3.622, 0.739], [1.531, 6.898, 10.217], [7.463, 8.771, 6.774], [10.888, 9.45, 2.263], [10.056, 0.054, 7.824], [6.516, 4.929, 9.515], [8.325, 8.811, 1.707], [10.989, 3.776, 7.006], [5.627, 9.732, 4.57], [2.381, 3.362, 1.86], [5.424, 6.707, 11.048], [10.309, 5.746, 9.352], [8.017, 10.47, 3.529], [5.77, 7.416, 2.228], [9.083, 10.469, 11.015]], "Si": [[3.597, 8.903, 7.192], [6.532, 6.474, 9.891], [2.172, 8.368, 10.011]], "Ta": [[7.168, 3.186, 9.239], [4.397, 0.566, 9.054], [0.675, 8.0, 5.992], [3.188, 3.831, 10.927], [8.608, 0.934, 4.665], [2.644, 1.779, 6.033], [9.864, 5.369, 7.549], [4.111, 10.468, 3.393], [9.296, 9.469, 7.187], [8.267, 5.452, 4.082], [4.292, 3.96, 7.39], [8.805, 8.458, 10.865], [5.094, 1.602, 0.981], [10.941, 7.606, 2.512], [8.839, 3.322, 1.595], [0.224, 5.697, 10.928], [6.028, 2.719, 4.497], [10.92, 3.627, 4.99], [0.859, 10.899, 8.689], [2.412, 4.96, 2.685]]}}, "run_times": ["melt and quench on the learned potential PET-MAD-S 1.6 (with VASP's single points, to correct its pressure), 6 runs (96 to 103 atoms): 7,279 to 9,492 s each on 4 vCPUs (AMD EPYC).", "r²SCAN+rVV10 relaxation in VASP, 6 runs (96 to 103 atoms): 554 to 2,420 s each on 16 vCPUs (AMD EPYC, Intel Xeon).", "r²SCAN response to a field in VASP, 4 runs (96 to 103 atoms): 826 to 3,635 s each on 16 vCPUs (AMD EPYC, Intel Xeon).", "r²SCAN+rVV10 force constants in VASP, 4 runs (96 to 103 atoms): 543 to 833 s each on 16 vCPUs (AMD EPYC, Intel Xeon).", "r²SCAN+rVV10 elastic constants in VASP, 6 runs (96 to 103 atoms): 923 to 1,409 s each on 16 vCPUs (AMD EPYC, Intel Xeon).", "HSE06 levels in VASP, 4 runs (96 to 103 atoms): 147 to 314 s each on 16 vCPUs (AMD EPYC, Intel Xeon).", "r²SCAN optical spectrum in VASP, 4 runs (96 to 103 atoms): 654 to 1,137 s each on 16 vCPUs (AMD EPYC, Intel Xeon)."]}